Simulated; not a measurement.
{"formula": "KPO3NH3", "space_group": "P2_1/c", "property": "band gap under pressure", "method": {"name": "r²SCAN, from cells of slightly less and more volume with the shape and atoms relaxed, at 0 K", "program": "dft", "known_error": "In our tests of r²SCAN on nine mostly stiff crystals without moments, the gap's dE/d ln V was on average 1.0 eV from the measured one and its dE/dP 7 meV per GPa, though a soft crystal's error per GPa can be many times that."}, "notes": ["The remaining notes are on the crystal's structure and ground state.", "The gap in r²SCAN is typically 20 to 30% too narrow, by our tests."], "caution": "The crystal's structure or ground state is in some doubt; see the notes after the results.", "structure": {"cell": {"a": 6.118, "b": 6.878, "c": 11.872, "beta": 120.42}, "sites": [["K", "4e", 0.0386, 0.0114, 0.2901], ["P", "4e", 0.34, 0.6588, 0.5889], ["O", "4e", 0.1406, 0.7041, 0.4491], ["O", "4e", 0.2698, 0.7155, 0.6896], ["O", "4e", 0.3908, 0.205, 0.8752], ["N", "4e", 0.3354, 0.103, 0.0901], ["H", "4e", 0.1613, 0.1514, 0.0755], ["H", "4e", 0.3566, 0.1525, 0.0133], ["H", "4e", 0.4798, 0.1638, 0.1763]], "relaxed_in": "r²SCAN", "starting_structure": "a calculated one from the Materials Project"}, "values": {"gap_slope_with_pressure_meV_per_GPa": 111, "gap_slope_with_log_volume_eV": -3.54, "least_direct_gap_slope_with_log_volume_eV": -3.71, "hydrostatic_bulk_modulus_GPa": 32.0}, "ground_state": {"method": "r²SCAN", "program": "dft", "energy_above_hull_meV_per_atom": 0, "band_gap_eV": 5.39, "magnetic_order": "none"}, "notes_on_the_results": {"notes": ["With 2% less and more volume (steps of 0.02 in ln V), and the shape and atoms relaxed, the pressure changes by +0.67 and −0.61 GPa, which is a bulk modulus of 32.0 GPa. Each 1% of volume changes a by 0.17%, b by 0.59% and c by 0.24%, and the angles too.", "The r²SCAN gap changes by +71 meV when squeezed and by −71 meV when stretched, so dE/d ln V is −3.54 eV and dE/dP is 110.8 meV per GPa.", "The least direct gap changes by +75 meV when squeezed and by −74 meV when stretched, so its dE/d ln V is −3.71 eV and its dE/dP is 116.2 meV per GPa.", "The remaining notes are on the crystal's structure and ground state.", "Learned potentials relaxed some other structures of this formula and put them higher, and DFT didn't calculate them, so one may still be lower."]}, "run_times": {"this_property": ["r²SCAN relaxation in a fixed cell, 7 runs (36 atoms, 90 k-points): from 18 s (2 steps) to 33 s (6 steps) on 16 vCPUs (AMD EPYC), summing to 3.2 min.", "r²SCAN single point with band energies, 3 runs (36 atoms, 24 k-points, bands at 35 k-points): 10 to 13 s each on 16 vCPUs (AMD EPYC), summing to 35 s.", "Together these used 61 vCPU-minutes."]}}